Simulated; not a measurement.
{"formula": "K3La(PO4)2", "space_group": "P2_1/m", "property": "orbital make-up of the electronic states", "method": {"name": "r²SCAN, with Löwdin's projections of the states", "program": "our DFT code", "known_error": "In our tests on 61 crystals, our DFT code and VASP agreed within 0.05 eV on a centre and 1 point on a share nine times in ten, but another choice of orbitals often changes a share by 10 to 60% of itself, and typically moves a centre by 0.1 eV, or by 0.3 for an early metal's d and 0.7 for a metal's p."}, "notes": ["Our DFT code projects the states on free atoms' orbitals, made orthogonal by Löwdin's method, and our own script averages over energy, so counts and shares are approximate.", "A shell's centre is the mean energy of the middle 80% of its filled states, over all its element's atoms, and its marks are the means around their 10% and 90% points. Its count includes its share of the bonds, so a formally empty shell has one too.", "What a shell has below the lowest energy that is counted, as in the 2s bands of N, O and F, is left out, so its count can be short.", "Energies are from the valence-band top, and states are counted down to −12 eV, or −17 for K 3p. A shell may have gaps between its marks, so its centre is a mean and needn't be a level. Weight in a distant band can pull a mark far out, and the centre too.", "The shares of the highest filled and the lowest empty state are means over any states that are degenerate with them. Those within 0.3 eV can differ, since a flatter band nearby can outweigh that state.", "The rest of the states lies in shells that aren't named, such as most elements' outer s, or in no orbital, as between the atoms. Most metals' empty p shells aren't projected on, so their neighbours' counts and shares take in part of that weight.", "The d shell of La is wide enough to take in part of the neighbours' states, so its weight in the filled states can be too high.", "The f shell of La is empty in the free atom, so its count is mixed in from other states, and its weight in the filled states depends much on the projection.", "r²SCAN puts the empty f levels of La too low, so their share of the lowest empty states can be too high.", "The remaining notes are on the crystal's structure and ground state.", "The gap in r²SCAN is typically 20 to 30% too narrow, by our tests."], "values": {"filled_shells": {"K 3p": {"electrons_per_atom": 6.0, "centre_eV": -11.49, "lower_mark_eV": -11.8, "upper_mark_eV": -11.3}, "La 5d": {"electrons_per_atom": 1.1, "centre_eV": -3.31, "lower_mark_eV": -6.2, "upper_mark_eV": -0.8}, "La 4f": {"electrons_per_atom": 0.2, "centre_eV": -2.07, "lower_mark_eV": -5.3, "upper_mark_eV": -0.5}, "P 3p": {"electrons_per_atom": 1.1, "centre_eV": -4.68, "lower_mark_eV": -5.1, "upper_mark_eV": -3.2}, "O 2p": {"electrons_per_atom": 5.0, "centre_eV": -2.36, "lower_mark_eV": -5.4, "upper_mark_eV": -0.4}}, "shares_within_0.3_eV_of_the_valence_band_top_percent": {"O 2p": 98, "the rest": 1}, "shares_within_0.3_eV_of_the_conduction_band_bottom_percent": {"La 4f": 96, "La 5d": 1, "O 2p": 1, "the rest": 1}, "shares_of_the_highest_filled_state_percent": {"O 2p": 98, "the rest": 1}, "shares_of_the_lowest_empty_state_percent": {"La 4f": 98, "the rest": 1}}, "structure": {"cell": {"a": 7.483, "b": 5.66, "c": 9.66, "beta": 90.86}, "sites": [["K", "2e", 0.0095, 0.25, 0.1898], ["K", "2e", 0.3003, 0.25, 0.9165], ["K", "2e", 0.8614, 0.25, 0.5956], ["La", "2e", 0.5081, 0.25, 0.2931], ["P", "2e", 0.2971, 0.25, 0.5749], ["P", "2e", 0.7394, 0.25, 0.9153], ["O", "2e", 0.2149, 0.25, 0.4268], ["O", "2e", 0.5027, 0.25, 0.5609], ["O", "2e", 0.6827, 0.25, 0.0689], ["O", "2e", 0.9419, 0.25, 0.9013], ["O", "4f", 0.2376, 0.0268, 0.6536], ["O", "4f", 0.3403, 0.5275, 0.1566]], "relaxed_in": "r²SCAN", "starting_structure": "a calculated one from the Materials Project"}, "ground_state": {"method": "r²SCAN", "program": "our DFT code", "energy_above_hull_meV_per_atom": 0, "magnetic_order": "none"}, "notes_on_the_results": {"notes": ["The highest energy at which K 3p holds most of the states is −11.23 eV, and the next band begins 3.90 eV above that."]}, "run_times": {"this_property": ["Our DFT code, r²SCAN single point with density of states (28 atoms, 60 k-points, 480-point k-mesh for the density of states): 72 s on 16 vCPUs (AMD EPYC)."]}}